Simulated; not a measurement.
{"formula": "Mg2HfO4", "space_group": "C2/m", "property": "point defect", "of": {"defect": "interstitial Hf"}, "method": {"name": "DD-RSH-CAM supercell at one k-point, with the atoms held where r²SCAN left them after a search in PBEsol, and corrected for its size", "program": "VASP 6.6.1, with our DFT code for the band gap and the permittivities, and pydefect 0.10.1 for the correction"}, "notes": ["Charges from +4 to +2 were calculated, in a supercell of 63 atoms whose images lie 9.8 Å apart. There, at one mean-value k-point, away from Γ, VASP relaxed seven defect structures with PBEsol, and then, with r²SCAN, the best at each charge that the defect held. A relaxation stops, often at its first step in the second functional, once it is predicted to gain under 4 meV more in the first or 8 meV in the second, and that gain is counted. One that runs out of steps may have up to 50 meV left. The size correction (after Kumagai and Oba) uses a static permittivity of 5.6 to 19.1 by axis.", "Where Hf has a partly filled d or f shell, its levels are less sure, since its structures and spins come from semilocal functionals, and a hybrid too can misplace such a shell.", "Each charge's spin was chosen at a k-point that splits degenerate levels, and in PBEsol unless another came close there, so a higher one may be the true one. Only its likeliest places were calculated, so a lower one may have been missed. Only the nearest neighbours are listed, so longer bonds may be left out.", "The remaining notes are on the crystal's structure and ground state.", "The gap in r²SCAN is typically 20 to 30% too narrow, by our tests."], "caution": "Some of these results are doubtful; see the notes after them.", "structure": {"cell": {"a": 10.979, "b": 3.302, "c": 5.133, "beta": 106.39}, "sites": [["Mg", "4i", 0.3538, 0, 0.4777], ["Hf", "2a", 0, 0, 0], ["O", "4i", 0.1628, 0, 0.3217], ["O", "4i", 0.4478, 0, 0.2057]], "relaxed_in": "r²SCAN", "starting_structure": "a calculated one from the Alexandria database"}, "values": {"host_band_gap_eV": 7.43, "stable_charges": null, "transition_levels": [{"charges": "+4/+3", "above_valence_band_eV": 5.1, "below_conduction_band_eV": 2.34}, {"charges": "+3/+2", "above_valence_band_eV": 6.01, "below_conduction_band_eV": 1.43}, {"charges": "+2/+1", "above_valence_band_eV": null, "below_conduction_band_eV": null}, {"charges": "+1/0", "above_valence_band_eV": null, "below_conduction_band_eV": null}]}, "ground_state": {"method": "r²SCAN", "program": "our DFT code", "energy_above_hull_meV_per_atom": 90, "magnetic_order": "none"}, "notes_on_the_results": {"notes": ["VASP then ran DD-RSH-CAM on three of the defect's structures and on the perfect cell, with the atoms held. Those are the states that were stable in r²SCAN or might become so, with any other spin that lay lowest in PBEsol but that neither of the two could hold, and the hybrid hasn't tested any other charge. The valence-band top is the perfect cell's highest level, moved by r²SCAN's step from its k-point to the true top, and the gap of 7.4 eV is DD-RSH-CAM's by our DFT code. These values leave out spin–orbit coupling, which hardly changes the ground state's gap. DD-RSH-CAM's share of exact exchange falls from 100% at short range to 31% at long range, which is the inverse of the crystal's electronic permittivity, and is half way between at 0.3 Å. Where a band edge is made of d levels whose shell isn't full, DD-RSH-CAM's gap can be far too wide: by 1 to 3 eV in the monoxides from MnO to NiO (Liu et al., 2020, J. Phys.: Condens. Matter 32, 015502). In our tests it is 0.7 eV too wide in TiO₂, whose shell is empty, and in LiCoO₂, whose cobalt has no moment, it is 6.5 eV where HSE06 gives 4.2.", "As the Fermi level rises through the gap, the defect's charge seems to go from +4 to +3, then +2, then +1, then 0. (+4/+3) lies 5.10 eV above the valence-band top and 2.34 eV below the conduction-band bottom. (+3/+2) lies 6.01 eV above the valence-band top and 1.43 eV below the conduction-band bottom. (+2/+1) isn't settled: at a charge of +1, its electron might trap itself in so polar a crystal, and no distortion that would trap it was calculated. (+1/0) isn't settled: at a charge of +1, its electron might trap itself in so polar a crystal, and no distortion that would trap it was calculated. It isn't known whether the defect can turn negative.", "Counting from the valence-band top, the study from r²SCAN's energies, in HSE06's gap of 5.5 eV, has (+4/+3) at 3.76 eV; (+3/+2) at 4.61 eV; (+2/+1) not settled; (+1/0) not settled. That puts (+4/+3) 1.73 eV and (+3/+2) 0.88 eV below HSE06's conduction-band bottom. Not all of that study's levels are settled.", "At a charge of +4, it has 6 O at 2.04 to 2.17 Å. At a charge of +3, with one unpaired electron and 90% of the atoms' spin on two Hf, it has 6 O at 2.11 to 2.26 Å. At a charge of +2, it has 6 O at 2.19 to 2.34 Å.", "At a charge of +2, DD-RSH-CAM leaves a force of 1.0 eV/Å, net of any in the perfect cell, on an atom, so that state might gain up to some tenths of an eV by relaxing."], "on_the_method": {"known_error": "This sort of defect wasn't checked systematically, but donors' levels deeper than 0.1 eV were 0.4 eV from measured ones on average, and anion vacancies' 0.2 eV."}}, "run_times": {"this_property": ["Our DFT code, r²SCAN DFPT permittivity and Born charges with their ground state (7 atoms, 120 k-points, further k-points of its own for the field's response): 9 s on 16 vCPUs (AMD EPYC).", "Our DFT code, RPA@r²SCAN dielectric matrix at one q-point with its ground state (7 atoms, 6 k-points, 801 empty bands, 150 eV screening cutoff): 11 s on 4 vCPUs (AMD EPYC).", "Our DFT code, DD-RSH-CAM single point (7 atoms, 72 k-points): 13 s on 16 vCPUs (AMD EPYC).", "Our DFT code, DD-RSH-CAM's screened stand-in single point with band energies (7 atoms, 72 k-points, bands at 1 k-point): 20 s on 16 vCPUs (AMD EPYC).", "Our DFT code, r²SCAN single point (7 atoms, 120 k-points): 6 s on 4 vCPUs (AMD EPYC).", "Our DFT code, HSE06 single point with band energies (7 atoms, 72 k-points, bands at 1 k-point): 24 s on 16 vCPUs (AMD EPYC).", "Our DFT code, r²SCAN single point with band energies (7 atoms, 225 k-points, bands at 4 k-points): 8 s on 4 vCPUs (AMD EPYC).", "Our DFT code, r²SCAN DFPT Γ-point phonons, permittivity and Born charges with their ground state (7 atoms, 120 k-points, further k-points of its own for the field's response): 14 s on 16 vCPUs (AMD EPYC).", "pydefect, finite-size charge corrections, 13 runs: 2 to 4 s each on 4 vCPUs (AMD EPYC), summing to 37 s.", "Its runs, timed or not, include those on the perfect crystal, and the semilocal search for the defect's structures."]}}